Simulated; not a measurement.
{"conductor": "Ir (fcc)", "boundary": "Σ11 (113)[1-10] symmetric tilt boundary", "disorientation_deg": 50.5, "guest": "Ta", "series": ["The resistance that guests add to the Σ11 (113)[1-10] symmetric tilt boundary of Ir (fcc)", "The resistance that Ta adds to conductors' grain boundaries"], "method": "Landauer transmission at zero bias between two semi-infinite perfect crystals, from plane-wave PAW DFT in our DFT code, in r²SCAN, PBEsol, LAK (the meta-GGA of Lebeda, Aschebrock and Kümmel) and PBEsol+SOC (with spin–orbit coupling), all on one structure. The junction's potential comes from a slab of 43 atoms, with about 15 Å or more of each crystal, k-points that span 38 Å or more, a Gaussian smearing of 0.1 eV and no search for lower electronic states. Each crystal's potential comes from a bulk run of its own. The plane waves fade out smoothly around 570 eV in r²SCAN, 330 eV in PBEsol, 570 eV in LAK and 330 eV in PBEsol+SOC. The conductance per area, G, is averaged over the electrons' energies at 300 K, with the atoms at rest, and is summed over 1,620 inequivalent k-points in r²SCAN, which the program refined. With G₁ and G₂ the perfect crystals' ballistic conductances, the specific resistance is 1/G − (1/G₁ + 1/G₂)/2, a formula that takes the arriving electrons' directions to be randomised. 1 fΩ m² is 10⁻¹⁵ Ω m². Those sizes and methods are of the cell with 8.16 guests per nm². The clean boundary has the same cutoffs, in its own repeat.", "structure_found_by": "The clean boundary is flat, ordered and at 0 K. 2,755 trials on interatomic potentials, ranked by the learned potential PET-MAD, proposed its forms. r²SCAN relaxed the best in a periodic bicrystal, whose boundaries are about 13 Å apart, and this is the lowest that ended soundly, or the simplest that ties with it. It was then set between two perfect crystals at r²SCAN's lattice, which were held at the offset of that bicrystal's grains, and r²SCAN relaxed the 20 Å between them again, in a slab with about 7 Å or more of each. At 1.17 guests per nm², a learned potential proposed the guest's sites, r²SCAN relaxed 4 of them, and the lowest sound one was taken. Each denser cell starts from that site in a smaller repeat, with no new search, so it needn't be the lowest form at its coverage, and whether it would form wasn't calculated. Every cell was relaxed as a bicrystal with guests at one of its two boundaries, whose grains could part and slide, and then between perfect crystals as the clean one was. The guests are an ordered array, and not a random one. The dilute guest had no moment over 0.1 μB, so no cell has spin.", "tests": "On 15 ordered grain boundaries in 11 conductors, 25 Å of each crystal in the slab changed the resistance by at most 0.5%. Relaxing a region about 10 Å thicker around each of those boundaries changed its resistance by at most 2%. As a second code, SIESTA with TBtrans repeated 200 of our smaller ordered boundaries in PBEsol, on the same structures and by the same formula. Of those, 95 had a guest, and 183 were drawn at random. It gave no result on 2 more. Our DFT code's whole resistance differed from SIESTA's by a median 1.3%, and by at most 20%. In seven null tests, in which the guest was the host's own atom in a shaken supercell, the resistance came within 1.5% of the clean boundary's, and our margin for a real change is twice that. Without the refined run, what the guests add in the main method moved by a median 0.2% of the clean boundary's resistance, and by at most 3%, in 51 cells of 19 cases. A null test at copper's coherent twin was then 3.6% off, so without that run the margin is 7% at a boundary that reflects under a tenth.", "lab_check": "We found no usable measurement of what a known amount of an impurity adds to a boundary's resistance. On elemental metals' clean boundaries this method missed its lab check, as in earlier studies, since real polycrystals resisted up to several times as much.", "the_dilute_site": {"about": "In r²SCAN, PBEsol and RPBE, on r²SCAN's structures, scaled to each method's lattice, at a fixed length and at 0 K. A negative energy favours the boundary over the guest's lowest site in the bulk. In 20 tests, twice the area moved such an energy by about 0.04 eV on average (3 to 6% of the mean size), and by 0.2 eV at most. The lab check above isn't of these energies.", "sort": "in place of Ir", "distance_from_the_boundary's_plane_A": 0.0, "segregation_energy_eV": {"r²SCAN": -0.07, "PBEsol": -0.1, "RPBE": -0.08}}, "by_coverage": [{"guests_per_nm2": 1.17, "guests'_spacing_along_their_rows_and_between_those_A": [9.0, 9.5], "doubts": ["Some of these results are doubtful; see the notes after them."], "results": {"r²SCAN": {"specific_resistance_fOhm_m2": 0.359, "conductance_per_fOhm_m2": 1.177, "perfect_crystal's_ballistic_conductance_per_fOhm_m2": 2.04, "percent_of_channels_reflected": 42.2, "program's_estimate_of_the_k_sum's_error_in_the_conductance_percent": 0.8}, "PBEsol": {"specific_resistance_fOhm_m2": 0.351, "conductance_per_fOhm_m2": 1.194, "perfect_crystal's_ballistic_conductance_per_fOhm_m2": 2.05, "percent_of_channels_reflected": 41.8, "program's_estimate_of_the_k_sum's_error_in_the_conductance_percent": 0.8}, "LAK": {"specific_resistance_fOhm_m2": 0.377, "conductance_per_fOhm_m2": 1.141, "perfect_crystal's_ballistic_conductance_per_fOhm_m2": 2.0, "percent_of_channels_reflected": 43.0, "program's_estimate_of_the_k_sum's_error_in_the_conductance_percent": 0.8}, "PBEsol+SOC": {"specific_resistance_fOhm_m2": 0.397, "conductance_per_fOhm_m2": 1.096, "perfect_crystal's_ballistic_conductance_per_fOhm_m2": 1.94, "percent_of_channels_reflected": 43.5, "program's_estimate_of_the_k_sum's_error_in_the_conductance_percent": 1.0}}, "clean_boundary's_specific_resistance_fOhm_m2": {"r²SCAN": 0.284, "PBEsol": 0.279, "LAK": 0.298, "PBEsol+SOC": 0.328}, "added_resistance_fOhm_m2": {"r²SCAN": 0.074, "PBEsol": 0.072, "LAK": 0.079, "PBEsol+SOC": 0.069}, "added_as_percent_of_the_clean": {"r²SCAN": 26, "PBEsol": 26, "LAK": 26, "PBEsol+SOC": 21}, "agreement": "All 4 methods with a value have it raise the resistance, by 21% to 26%.", "in_r²SCAN": {"guest's_neighbours_within_1.25_times_its_shortest_bonds_A": {"Ir": [2.73, 2.73, 2.74, 2.74, 2.74, 2.74, 2.77, 2.77, 2.79, 2.79, 2.79, 2.79]}, "widening_over_the_clean_boundary_A": 0.02, "grains'_slide_from_the_start_A": 0.0, "largest_change_in_a_distance_under_3.5_A_from_the_start_A": 0.01, "guest's_Bader_charge_e": 1.77}, "notes_on_the_results": {"doubts": ["In r²SCAN and PBEsol and LAK and PBEsol+SOC this cell or the clean one lacks the second, refined self-consistent run, so their difference is less sure."]}}, {"guests_per_nm2": 2.72, "guests'_spacing_along_their_rows_and_between_those_A": [6.1, 6.0], "doubts": ["Some of these results are doubtful; see the notes after them."], "results": {"r²SCAN": {"specific_resistance_fOhm_m2": 0.435, "conductance_per_fOhm_m2": 1.08, "perfect_crystal's_ballistic_conductance_per_fOhm_m2": 2.04, "percent_of_channels_reflected": 47.0, "program's_estimate_of_the_k_sum's_error_in_the_conductance_percent": 0.8}, "PBEsol": {"specific_resistance_fOhm_m2": 0.425, "conductance_per_fOhm_m2": 1.095, "perfect_crystal's_ballistic_conductance_per_fOhm_m2": 2.05, "percent_of_channels_reflected": 46.6, "program's_estimate_of_the_k_sum's_error_in_the_conductance_percent": 0.9}, "LAK": {"specific_resistance_fOhm_m2": 0.456, "conductance_per_fOhm_m2": 1.047, "perfect_crystal's_ballistic_conductance_per_fOhm_m2": 2.01, "percent_of_channels_reflected": 47.8, "program's_estimate_of_the_k_sum's_error_in_the_conductance_percent": 0.8}, "PBEsol+SOC": {"specific_resistance_fOhm_m2": 0.482, "conductance_per_fOhm_m2": 1.001, "perfect_crystal's_ballistic_conductance_per_fOhm_m2": 1.94, "percent_of_channels_reflected": 48.3, "program's_estimate_of_the_k_sum's_error_in_the_conductance_percent": 0.9}}, "clean_boundary's_specific_resistance_fOhm_m2": {"r²SCAN": 0.284, "PBEsol": 0.279, "LAK": 0.298, "PBEsol+SOC": 0.328}, "added_resistance_fOhm_m2": {"r²SCAN": 0.15, "PBEsol": 0.147, "LAK": 0.158, "PBEsol+SOC": 0.154}, "added_as_percent_of_the_clean": {"r²SCAN": 53, "PBEsol": 53, "LAK": 53, "PBEsol+SOC": 47}, "agreement": "All 4 methods with a value have it raise the resistance, by 47% to 53%.", "in_r²SCAN": {"guest's_neighbours_within_1.25_times_its_shortest_bonds_A": {"Ir": [2.7, 2.7, 2.75, 2.75, 2.75, 2.75, 2.77, 2.77, 2.8, 2.8, 2.8, 2.8]}, "widening_over_the_clean_boundary_A": 0.05, "grains'_slide_from_the_start_A": 0.0, "largest_change_in_a_distance_under_3.5_A_from_the_start_A": 0.06, "guest's_Bader_charge_e": 1.77}, "notes_on_the_results": {"doubts": ["In r²SCAN and PBEsol and LAK and PBEsol+SOC this cell or the clean one lacks the second, refined self-consistent run, so their difference is less sure."]}}, {"guests_per_nm2": 8.16, "guests'_spacing_along_their_rows_and_between_those_A": [2.7, 4.5], "doubts": ["Some of these results are doubtful; see the notes after them."], "results": {"r²SCAN": {"specific_resistance_fOhm_m2": 0.946, "conductance_per_fOhm_m2": 0.6955, "perfect_crystal's_ballistic_conductance_per_fOhm_m2": 2.03, "percent_of_channels_reflected": 65.8, "program's_estimate_of_the_k_sum's_error_in_the_conductance_percent": 0.8}, "PBEsol": {"specific_resistance_fOhm_m2": 0.898, "conductance_per_fOhm_m2": 0.7209, "perfect_crystal's_ballistic_conductance_per_fOhm_m2": 2.04, "percent_of_channels_reflected": 64.7, "program's_estimate_of_the_k_sum's_error_in_the_conductance_percent": 0.8}, "LAK": {"specific_resistance_fOhm_m2": 1.02, "conductance_per_fOhm_m2": 0.657, "perfect_crystal's_ballistic_conductance_per_fOhm_m2": 2.0, "percent_of_channels_reflected": 67.2, "program's_estimate_of_the_k_sum's_error_in_the_conductance_percent": 0.7}, "PBEsol+SOC": {"specific_resistance_fOhm_m2": 0.936, "conductance_per_fOhm_m2": 0.689, "perfect_crystal's_ballistic_conductance_per_fOhm_m2": 1.94, "percent_of_channels_reflected": 64.5, "program's_estimate_of_the_k_sum's_error_in_the_conductance_percent": 0.8}}, "clean_boundary's_specific_resistance_fOhm_m2": {"r²SCAN": 0.284, "PBEsol": 0.279, "LAK": 0.298, "PBEsol+SOC": 0.328}, "added_resistance_fOhm_m2": {"r²SCAN": 0.662, "PBEsol": 0.619, "LAK": 0.725, "PBEsol+SOC": 0.608}, "added_as_percent_of_the_clean": {"r²SCAN": 233, "PBEsol": 222, "LAK": 243, "PBEsol+SOC": 185}, "agreement": "All 4 methods with a value have it raise the resistance, by 185% to 243%.", "in_r²SCAN": {"guest's_neighbours_within_1.25_times_its_shortest_bonds_A": {"Ta": [2.72, 2.72], "Ir": [2.77, 2.77, 2.8, 2.8, 2.8, 2.8, 2.83, 2.83, 2.83, 2.83]}, "widening_over_the_clean_boundary_A": 0.16, "grains'_slide_from_the_start_A": 0.0, "largest_change_in_a_distance_under_3.5_A_from_the_start_A": 0.09, "guest's_Bader_charge_e": 1.44}, "notes_on_the_results": {"doubts": ["In r²SCAN and PBEsol and LAK and PBEsol+SOC this cell or the clean one lacks the second, refined self-consistent run, so their difference is less sure."]}}], "the_boundary": {"about": "In r²SCAN, for the clean boundary in the periodic bicrystal. A bond joins atoms within 3.28 Å. An atom is disturbed if its neighbours lie, as a root mean square, over a tenth of the shortest bond from their places in either grain.", "lattice_constants_A": [3.845, 3.845, 3.845], "energy_J_m2": 0.605, "excess_volume_A3_per_A2": 0.13, "repeat's_area_A2": 12.3, "the_boundary's_plane_is": "a mirror", "disturbed_atoms_per_nm2": 24.5, "net_bonds_missing_per_nm2": 8.2, "shortest_distances_A": {"bicrystal": {"Ir–Ir": 2.58}, "bulk": {"Ir–Ir": 2.72}}}, "structure_at_8.16_guests_per_nm2": {"guest's_place_among_the_atoms_between_counted_from_0": 8, "repeat_in_the_plane_A": [[2.7188, 0.0, 0.0], [1.3594, 4.5086, 0.0]], "lower_crystal": {"fills_the_heights_below_A": 2.96, "vectors_A": [[-2.7188, 0.0, 0.0], [1.3594, -4.5086, 0.0], [1.3594, -2.0494, 1.1593]], "atoms_A": [["Ir", 2.039, 1.023, 5.858]]}, "atoms_between_A": [["Ir", 0.68, 0.611, 3.552], ["Ir", 3.398, 3.07, 4.695], ["Ir", 2.039, 1.022, 5.865], ["Ir", 2.039, 3.481, 7.025], ["Ir", 0.679, 1.431, 8.156], ["Ir", 3.398, 3.898, 9.36], ["Ir", 2.039, 1.861, 10.541], ["Ir", 2.039, 4.316, 11.614], ["Ta", 0.679, 2.229, 12.958], ["Ir", 2.038, 4.315, 14.302], ["Ir", 2.038, 1.86, 15.374], ["Ir", 3.398, 3.898, 16.555], ["Ir", 0.679, 1.431, 17.76], ["Ir", 2.038, 3.48, 18.891], ["Ir", 2.038, 1.022, 20.05], ["Ir", 3.397, 3.07, 21.22], ["Ir", 0.678, 0.611, 22.364]], "upper_crystal": {"fills_the_heights_above_A": 22.956, "vectors_A": [[2.7188, 0.0, 0.0], [-1.3594, 4.5086, 0.0], [-1.3594, 2.0494, 1.1593]], "atoms_A": [["Ir", 2.038, 1.023, 20.057]]}}, "run_times": ["r²SCAN relaxation between two leads, in our DFT code, 2 runs (29 atoms): 38 to 248 s each on 16 vCPUs (AMD EPYC, Intel Xeon).", "r²SCAN relaxation of a bicrystal and its third vector, in our DFT code (154 atoms): 674 s on 32 vCPUs (Intel Xeon).", "r²SCAN relaxation of a bicrystal and its third vector, in our DFT code (154 atoms): 13 s on one H200.", "r²SCAN relaxation between two leads, in our DFT code (203 atoms): 623 s on 32 vCPUs (AMD EPYC).", "r²SCAN transmission in our DFT code, 2 runs (129 to 301 atoms): 149 to 650 s each on one H100.", "PBEsol transmission in our DFT code, 2 runs (129 to 301 atoms): 118 to 447 s each on one H100.", "LAK transmission in our DFT code, 2 runs (129 to 301 atoms): 145 to 629 s each on one H100.", "PBEsol+SOC transmission in our DFT code, 3 runs (43 to 301 atoms): 113 to 4,599 s each on one H100.", "r²SCAN transmission in our DFT code, 2 runs (43 atoms): 221 to 1,344 s each on 16 vCPUs (AMD EPYC, AMD EPYC 9755).", "PBEsol transmission in our DFT code, 2 runs (43 atoms): 133 to 688 s each on 16 vCPUs (AMD EPYC, Intel Xeon 6975P-C).", "LAK transmission in our DFT code, 2 runs (43 atoms): 226 to 1,419 s each on 16 vCPUs (AMD EPYC, Intel Xeon).", "PBEsol+SOC transmission in our DFT code (43 atoms): 1,476 s on 32 vCPUs (Intel Xeon).", "r²SCAN relaxation of a bicrystal and its third vector, in our DFT code, 4 runs (22 to 66 atoms): 23 to 107 s each on 16 vCPUs (AMD EPYC).", "r²SCAN relaxation between two leads, in our DFT code (87 atoms): 20 s on one H100."]}